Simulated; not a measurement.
{"formula": "AcPdScSe3", "space_group": "P2_1/m", "property": "orbital make-up of the electronic states", "method": {"name": "r²SCAN, with Löwdin's projections of the states", "program": "our DFT code", "known_error": "In our tests on 61 crystals, our DFT code and VASP agreed within 0.05 eV on a centre and 1 point on a share nine times in ten, but another choice of orbitals often changes a share by 10 to 60% of itself, and typically moves a centre by 0.1 eV, or by 0.3 for an early metal's d and 0.7 for a metal's p."}, "notes": ["Our DFT code projects the states on free atoms' orbitals, made orthogonal by Löwdin's method, and our own script averages over energy, so counts and shares are approximate.", "A shell's centre is the mean energy of the middle 80% of its filled states, over all its element's atoms, and its marks are the means around their 10% and 90% points. Its count includes its share of the bonds, so a formally empty shell has one too.", "The shares of the highest filled and the lowest empty state are means over any states that are degenerate with them. Those within 0.3 eV can differ, since a flatter band nearby can outweigh that state.", "The rest of the states lies in shells that aren't named, such as most elements' outer s, or in no orbital, as between the atoms. Most metals' empty p shells aren't projected on, so their neighbours' counts and shares take in part of that weight.", "The d shells of Sc and Ac are wide enough to take in part of the neighbours' states, so their weight in the filled states can be too high.", "The f shell of Ac is empty in the free atom, so its count is mixed in from other states, and its weight in the filled states depends much on the projection.", "These states are calculated without spin–orbit coupling, which would split Se 4p."], "caution": "The crystal's structure or ground state is in some doubt; see the notes after the results.", "values": {"filled_shells": {"Pd 4d": {"electrons_per_atom": 9.3, "centre_eV": -2.27, "lower_mark_eV": -4.3, "upper_mark_eV": -0.8}, "Sc 3d": {"electrons_per_atom": 1.7, "centre_eV": null, "lower_mark_eV": null, "upper_mark_eV": -1.1}, "Ac 6d": {"electrons_per_atom": 1.9, "centre_eV": null, "lower_mark_eV": null, "upper_mark_eV": -1.1}, "Ac 5f": {"electrons_per_atom": 0.4, "centre_eV": -2.93, "lower_mark_eV": -4.9, "upper_mark_eV": -0.8}, "Se 4p": {"electrons_per_atom": 4.6, "centre_eV": -3.52, "lower_mark_eV": -5.1, "upper_mark_eV": -1.4}}, "shares_within_0.3_eV_of_the_valence_band_top_percent": {"Pd 4d": 46, "Se 4p": 41, "Ac 6d": 7, "Ac 5f": 3, "Sc 3d": 2, "the rest": 2}, "shares_within_0.3_eV_of_the_conduction_band_bottom_percent": {"Sc 3d": 45, "Ac 6d": 30, "Pd 4d": 7, "Se 4p": 6, "Ac 5f": 2, "the rest": 9}, "shares_of_the_highest_filled_state_percent": {"Se 4p": 50, "Pd 4d": 41, "Ac 6d": 4, "Ac 5f": 3, "Sc 3d": 1, "the rest": 1}, "shares_of_the_lowest_empty_state_percent": {"Sc 3d": 47, "Ac 6d": 33, "Pd 4d": 7, "Se 4p": 4, "Ac 5f": 2, "the rest": 8}}, "structure": {"cell": {"a": 7.752, "b": 4.068, "c": 9.369, "beta": 105.97}, "sites": [["Pd", "2e", 0.0917, 0.25, 0.1017], ["Sc", "2e", 0.6921, 0.25, 0.671], ["Ac", "2e", 0.2244, 0.25, 0.7814], ["Se", "2e", 0.0854, 0.25, 0.3694], ["Se", "2e", 0.5628, 0.25, 0.3632], ["Se", "2e", 0.7121, 0.25, 0.9576]], "relaxed_in": "r²SCAN", "starting_structure": "a calculated one from the Alexandria database"}, "ground_state": {"method": "r²SCAN", "program": "our DFT code", "energy_above_hull_meV_per_atom": 72, "magnetic_order": "none"}, "notes_on_the_results": {"notes": ["Part of Sc 3d lies far down, among the s bands, which pull its lower mark down to −8.4 eV, and can pull its centre too, which comes out at −3.11 eV, so neither is given as a value.", "Part of Ac 6d lies far down, among the s bands, which pull its lower mark down to −13.4 eV, and can pull its centre too, which comes out at −4.54 eV, so neither is given as a value.", "Energies are from the valence-band top, and states are counted down to −12 eV, or −17 for Sc 3d, Ac 6d and Se 4p. A shell may have gaps between its marks, so its centre is a mean and needn't be a level. Weight in a distant band can pull a mark far out, and the centre too.", "The remaining notes are on the crystal's structure and ground state.", "In r²SCAN, a gap as narrow as this crystal's is often half the real one, or less."]}, "run_times": {"this_property": ["Our DFT code, r²SCAN single point with density of states (12 atoms, 112 k-points, 672-point k-mesh for the density of states): 63 s on 16 vCPUs (Intel Xeon)."]}}